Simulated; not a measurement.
{"formula": "Mg2PN3", "space_group": "Cmc2_1", "property": "point defect", "of": {"defect": "N vacancy", "site": ["N", "8b", 0.1405, 0.1968, 0.5498]}, "method": {"name": "r²SCAN supercell at one k-point, searched from several starting structures in PBEsol, corrected for its size, and set against HSE06's band edges", "program": "VASP 6.6.1, with our DFT code for the band edges and the permittivity, and pydefect 0.10.1 for the correction", "known_error": "Seven anion vacancies' levels were 0.6 eV from measured ones on average; formation energies were 0.5 eV off for Schottky and Frenkel pairs, nearly all in halides, and a like calculation of neutral oxygen vacancies was 0.8 eV off."}, "notes": ["The remaining notes are on the crystal's structure and ground state.", "The gap in r²SCAN is typically 20 to 30% too narrow, by our tests."], "caution": "Some of these results are doubtful; see the notes after them.", "values": {"host_band_gap_eV": 5.06, "stable_charges": [2, 1, 0, -1, -2, -3], "further_charges_may_be_stable": true, "transition_levels": [{"charges": "+2/+1", "above_valence_band_eV": 0.24, "below_conduction_band_eV": 4.82}, {"charges": "+1/0", "above_valence_band_eV": 3.29, "below_conduction_band_eV": 1.78}, {"charges": "0/-1", "above_valence_band_eV": 4.13, "below_conduction_band_eV": 0.94}, {"charges": "-1/-2", "above_valence_band_eV": 4.42, "below_conduction_band_eV": 0.64}, {"charges": "-2/-3", "above_valence_band_eV": 4.77, "below_conduction_band_eV": 0.29}], "formation_energy_with_fermi_level_at_valence_band_top_eV": {"+3": -0.1, "+2": -0.23, "+1": 0.01, "0": 3.3, "-1": 7.43, "-2": 11.85, "-3": 16.62}, "formation_energy_with_fermi_level_in_mid_gap_eV": 2.54, "growth_for_these_energies": {"favours_the_defect": "most", "chemical_potentials_from_elements_at_0_K_eV": {"N": -1.46}, "in_equilibrium_with": ["solid Mg₃P₂ from the Materials Project", "solid Mg₃PN (structure by analogy)"]}, "opposite_growth": {"chemical_potentials_from_elements_at_0_K_eV": {"N": -1.03}, "in_equilibrium_with": ["N₂ gas at 1000 K and 1 bar"], "adds_to_formation_energy_eV": 0.43}, "unpaired_electrons": {"+2": 1, "+1": 0, "0": 1, "-1": 0, "-2": 1, "-3": 0}, "capture_of_a_carrier": {"charge_before": 0, "captures": "hole", "zero_phonon_line_eV": 3.29, "relaxation_energy_eV": 0.92, "mean_phonon_energy_meV": 64, "huang_rhys_factor": 14.4, "classical_barrier_to_nonradiative_capture_eV": 1.53, "emission_peak_if_radiative_eV": 2.37, "emission_width_at_300_K_eV": 0.62}}, "structure": {"cell": {"a": 9.723, "b": 5.653, "c": 4.708}, "sites": [["Mg", "8b", 0.1633, 0.1662, 0], ["P", "4a", 0, 0.338, 0.478], ["N", "4a", 0, 0.3901, 0.1236], ["N", "8b", 0.1405, 0.1968, 0.5498]], "relaxed_in": "r²SCAN", "starting_structure": "a calculated one from the Materials Project"}, "ground_state": {"method": "r²SCAN", "program": "our DFT code", "energy_above_hull_meV_per_atom": 0, "magnetic_order": "none"}, "notes_on_the_results": {"notes": ["Charges from +3 to −3 were calculated, in a supercell of 72 atoms whose images lie 9.7 Å apart. There, at one mean-value k-point, away from Γ, VASP relaxed 14 defect structures with PBEsol, and then, with r²SCAN, the best at each charge that the defect held. A relaxation stops, often at its first step in the second functional, once it is predicted to gain under 4 meV more in the first or 8 meV in the second, and that gain is counted. One that runs out of steps may have up to 50 meV left. The size correction (after Kumagai and Oba) uses a static permittivity of 7.4 to 12.8 by axis. Of two sites it is on the one that is lowest at a charge of +3, by 0.50 eV in PBEsol. Its other charges were started only there, and on another site its levels may differ.", "Aligned by the mean electrostatic potential, HSE06's valence-band top lies 0.64 eV below r²SCAN's, and its conduction-band bottom 0.12 eV above r²SCAN's, whose gap is 4.30 eV with the supercell's settings. Unless it is said below, a deep level stays put while those edges move, so its depth changes by that edge's shift.", "At a charge of +2, with one unpaired electron and 73% of the atoms' spin on three N and one P, its nearest P (at first 1.62 Å away) moves about 0.15 Å outwards. At a charge of +1, its nearest P (at first 1.62 Å away) moves about 0.05 Å inwards. At a charge of 0, with one unpaired electron and 44% of the atoms' spin on one P and one Mg, its nearest P (at first 1.62 Å away) moves by under 0.05 Å on average. At a charge of −1, its nearest P (at first 1.62 Å away) moves about 0.1 Å outwards. At a charge of −2, with one unpaired electron and 56% of the atoms' spin on one N, one Mg and one P, its nearest P (at first 1.62 Å away) moves about 0.35 Å inwards.", "At a charge of 0 the defect can capture a hole from the valence-band top, which frees 3.29 eV. The atoms then move, by 2.0 amu^½ Å in mass-weighted distance, and give 0.92 eV to phonons, so the emission peaks at 2.37 eV. Of that relaxation, 0.32 eV is the correction for the cell's size, mostly for the ions' polarisation beyond it. The motion and its forces are only those within the cell. By the forces that set off that motion, the phonons' mean energy is 64 meV, and so the Huang–Rhys factor is 14. That makes the band 0.57 eV wide at half its height in the cold, and 0.62 eV at 300 K. The two states' parabolas cross 1.5 eV up, which is the classical barrier to capture without light. Any error in HSE06's gap passes into these energies. Stiff modes rule the phonons' mean energy, so the Huang–Rhys factor is a lower bound. In our tests in GaN, this method's emission peaks were 0.15 to 0.9 eV too low.", "That near the valence-band top, and at so high a charge, (+2/+1) may not lie in the gap at all, given the error of the correction for the cell's size. That near the conduction-band bottom, and at so high a charge, (−2/−3) may not lie in the gap at all, given the error of the correction for the cell's size.", "A separate search, for the crystal's doping limits, found this defect lower, with a formation energy at the valence-band top of 6.12 eV at a charge of −1, 11.16 eV at −2 and 16.16 eV at −3, though perhaps on another site. So a stable charge or a level may be missing or wrong here.", "N₂ is taken as no richer than at 1000 K and 1 bar, and all else is at 0 K. With the Fermi level less than 0.12 eV above the valence-band top its energy is below zero, so it would form until it had pushed the Fermi level back.", "At a charge of +3, where it isn't stable, the last carriers may be the band's own, which only so small a cell holds near the defect. The size correction reaches 2.2 eV, so the energy at a charge of +3 and −3 is less sure. The level (+2/+1) lies inside r²SCAN's own valence band, and would leave the gap if it moved with that edge to HSE06's. Its structure at a charge of −3 isn't described here, and may differ by bonds that are broken or made. HSE06 often makes so wide a gap too narrow, by a few tenths of an eV or, in the widest, by over 2 eV, so levels may lie further from one edge or both than is given, and one just inside the true gap may be missed. The edges' error also passes into the formation energies of charged states, and of those with a shallow or localised carrier."]}, "run_times": {"this_property": ["Our DFT code, r²SCAN single point (12 atoms, 72 k-points): 4 s on 4 vCPUs (AMD EPYC).", "Our DFT code, HSE06 single point with band energies (12 atoms, 48 k-points, bands at 5 k-points): 20 s on 16 vCPUs (AMD EPYC).", "Our DFT code, r²SCAN single point with band energies (12 atoms, 126 k-points, bands at 4 k-points): 8 s on 4 vCPUs (AMD EPYC).", "Our DFT code, r²SCAN DFPT Γ-point phonons, permittivity and Born charges with their ground state (12 atoms, 72 k-points, further k-points of its own for the field's response): 19 s on 16 vCPUs (Intel Xeon).", "pydefect, finite-size charge corrections, 19 runs: 2 to 3 s each on 4 vCPUs (AMD EPYC), summing to 40 s.", "Its runs, timed or not, include those on the perfect crystal, and any on an element, but not those behind its hull of competing phases."]}}